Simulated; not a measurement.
{"formula": "LiAc2RuO6", "space_group": "C2/m", "property": "electric field gradients and quadrupole couplings", "method": {"name": "r²SCAN", "program": "dft", "known_error": "In our tests on 74 crystals, none a known magnet or with a U, 83 quadrupole couplings lay typically 10% from the measured ones, but small ones can be far off, and in four salts with nearly degenerate d orbitals Fe's Mössbauer splittings were mostly 1.6 to 3 times too large."}, "notes": ["The gradients are for atoms at rest. Vzz is the tensor's principal value of largest size. A coupling is the size of eQVzz/h, for the isotope's tabulated quadrupole moment Q (Stone, IAEA, INDC(NDS)-0833, 2021). A site's number counts its element's sites in the structure's order.", "We haven't compared a gradient at Ac with measurement, so the known error doesn't cover it.", "The gradients are those of the magnetic state, whose order, uneven filling of the orbitals or slight distortion can give a site a gradient or an asymmetry that the structure's symmetry forbids. Where it makes a site's atoms differ, the largest is given. An NQR line leaves out the hyperfine field of that order, which would split it.", "The values leave out spin–orbit coupling.", "The remaining notes are on the crystal's structure and ground state.", "The magnetic orders were compared without spin–orbit coupling, which is strong on Ru, and can change which is lowest.", "r²SCAN can choose the wrong magnetic order, or give one to a crystal that really has none."], "caution": "Some of these results are doubtful; see the notes after them.", "values": {"sites": {"Li": {"Vzz_1e21_V_per_m2": 0.038, "asymmetry": 0.55, "Vzz_axis": "along c", "isotope": "7Li", "quadrupole_coupling_size_MHz": 0.037, "highest_NQR_line_MHz": 0.02}, "Ac": {"Vzz_1e21_V_per_m2": -11.7, "asymmetry": 0.96}, "Ru": {"Vzz_1e21_V_per_m2": 0.61, "asymmetry": 0.67, "isotope": "101Ru", "quadrupole_coupling_size_MHz": 6.79, "highest_NQR_line_MHz": 1.9}, "O1": {"Vzz_1e21_V_per_m2": 4.69, "asymmetry": 0.33, "isotope": "17O", "quadrupole_coupling_size_MHz": 2.91, "highest_NQR_line_MHz": 0.854}, "O2": {"Vzz_1e21_V_per_m2": 4.49, "asymmetry": 0.07, "isotope": "17O", "quadrupole_coupling_size_MHz": 2.78, "highest_NQR_line_MHz": 0.833}}}, "structure": {"cell": {"a": 9.756, "b": 5.602, "c": 5.689, "beta": 125.55}, "sites": [["Li", "2a", 0, 0, 0], ["Ac", "4i", 0.2506, 0, 0.7481], ["Ru", "2d", 0, 0.5, 0.5], ["O", "4i", 0.2582, 0, 0.201], ["O", "8j", 0.0303, 0.2565, 0.2896]], "relaxed_in": "r²SCAN", "starting_structure": "a calculated one from the Alexandria database"}, "ground_state": {"method": "r²SCAN", "program": "dft", "energy_above_hull_meV_per_atom": 0, "magnetic_order": "antiferromagnetic"}, "notes_on_the_results": {"notes": ["Where the asymmetry is near 1, Vzz's sign and axis say little.", "The remaining notes are on the crystal's structure and ground state.", "Without a U, the gap in r²SCAN of a compound with moments on an open d shell can be several times too narrow."]}, "run_times": {"this_property": ["r²SCAN single point with electric field gradients (20 atoms, 150 k-points, spin-polarised): 31 s on 16 vCPUs (Intel Xeon)."]}}